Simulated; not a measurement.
{"formula": "Sr2CrTaO6", "space_group": "Fm-3m", "property": "electronic permittivity and Born charges", "method": {"name": "HSE06 perturbation theory, with the ions held, on the structure from r²SCAN+U (U = 1 eV on Cr), in its magnetic order and averaged over that order's domains", "program": "dft", "known_error": "In our tests of HSE06 on 15 magnetic insulators, beside four in which it gave no value or didn't finish, the electronic permittivity was typically 6% from the measured one, and no crystal's mean error was much over 10%, except in two compounds of Eu, whose values were 20 and 51% too high."}, "notes": ["The indices and the reflectance, at normal incidence, hold well below the gap and above the vibrations, and the polarisability is by Clausius and Mossotti's relation.", "Tensors have x along a and y in the plane of a and b, and a Born tensor is that of the atom at its site's listed position, with a row for each direction of the field.", "The values leave out spin–orbit coupling.", "The remaining notes are on the crystal's structure and ground state.", "In our tests on oxides, the gap in r²SCAN with a U missed measured ones by 0.5 eV on average, and was about as often too wide as too narrow.", "r²SCAN+U can choose the wrong magnetic order, or give one to a crystal that really has none."], "caution": "Some of these results are doubtful; see the notes after them.", "structure": {"cell": {"a": 7.895}, "sites": [["Sr", "8c", 0.25, 0.25, 0.25], ["Cr", "4a", 0, 0, 0], ["Ta", "4b", 0.5, 0.5, 0.5], ["O", "24e", 0.25, 0, 0]], "relaxed_in": "r²SCAN+U (U = 1 eV on Cr)", "starting_structure": "a calculated one from the Materials Project"}, "values": {"electronic_permittivity": 4.42, "refractive_index": 2.1, "principal_refractive_indices": [2.103, 2.103, 2.103], "birefringence": 0.0, "reflectance_below_the_gap": 0.126, "electronic_polarisability_Å3_per_formula_unit": 15.7, "electronic_permittivity_tensor": [[4.42, 0, 0], [0, 4.42, 0], [0, 0, 4.42]], "born_charges_e": [{"site": "Sr", "mean": 2.57}, {"site": "Cr", "mean": 3.87}, {"site": "Ta", "mean": 7.01}, {"site": "O", "mean": -2.67, "tensor": [[-4.56, 0, 0], [0, -1.72, 0], [0, 0, -1.72]]}]}, "ground_state": {"method": "r²SCAN+U", "program": "dft", "energy_above_hull_meV_per_atom": 0, "magnetic_order": "antiferromagnetic"}, "notes_on_the_results": {"notes": ["The structure's stability wasn't tested in HSE06. In PBEsol+U a vibration at Γ is imaginary, at 105i cm⁻¹."]}, "run_times": {"this_property": ["HSE06 single point (20 atoms, 36 k-points, spin-polarised): 71 s on 16 vCPUs (AMD EPYC).", "HSE06 DFPT permittivity and Born charges with their ground state (20 atoms, 36 k-points, spin-polarised): 10 min on 16 vCPUs (AMD EPYC).", "Together these used 3.0 vCPU-hours."]}}